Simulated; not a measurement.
{"formula": "RbLaGeSe4", "space_group": "P2_1", "property": "orbital make-up of the electronic states", "method": {"name": "r²SCAN+rVV10, with Löwdin's projections of the states", "program": "our DFT code", "known_error": "In our tests on 61 crystals, our DFT code and VASP agreed within 0.05 eV on a centre and 1 point on a share nine times in ten, but another choice of orbitals often changes a share by 10 to 60% of itself, and typically moves a centre by 0.1 eV, or by 0.3 for an early metal's d and 0.7 for a metal's p."}, "notes": ["Our DFT code projects the states on free atoms' orbitals, made orthogonal by Löwdin's method, and our own script averages over energy, so counts and shares are approximate.", "A shell's centre is the mean energy of the middle 80% of its filled states, over all its element's atoms, and its marks are the means around their 10% and 90% points. Its count includes its share of the bonds, so a formally empty shell has one too.", "Energies are from the valence-band top, and states are counted down to −12 eV, or −17 for Rb 4p, La 5d, Ge 4s, Ge 4p and Se 4p. A shell may have gaps between its marks, so its centre is a mean and needn't be a level. Weight in a distant band can pull a mark far out, and the centre too.", "The shares of the highest filled and the lowest empty state are means over any states that are degenerate with them. Those within 0.3 eV can differ, since a flatter band nearby can outweigh that state.", "The rest of the states lies in shells that aren't named, such as most elements' outer s, or in no orbital, as between the atoms. Most metals' empty p shells aren't projected on, so their neighbours' counts and shares take in part of that weight.", "The d shell of La is wide enough to take in part of the neighbours' states, so its weight in the filled states can be too high.", "The f shell of La is empty in the free atom, so its count is mixed in from other states, and its weight in the filled states depends much on the projection.", "r²SCAN puts the empty f levels of La too low, so their share of the lowest empty states can be too high.", "These states are calculated without spin–orbit coupling, which would split Rb 4p and Se 4p.", "The remaining notes are on the crystal's structure and ground state.", "The gap in r²SCAN+rVV10 is typically 20 to 30% too narrow, by our tests."], "values": {"filled_shells": {"Rb 4p": {"electrons_per_atom": 6.0, "centre_eV": -10.45, "lower_mark_eV": -10.5, "upper_mark_eV": -10.4}, "La 5d": {"electrons_per_atom": 1.7, "centre_eV": null, "lower_mark_eV": null, "upper_mark_eV": -0.9}, "La 4f": {"electrons_per_atom": 0.2, "centre_eV": -1.08, "lower_mark_eV": -3.0, "upper_mark_eV": -0.4}, "Ge 4s": {"electrons_per_atom": 1.2, "centre_eV": -9.37, "lower_mark_eV": -13.5, "upper_mark_eV": -7.1}, "Ge 4p": {"electrons_per_atom": 2.3, "centre_eV": null, "lower_mark_eV": null, "upper_mark_eV": -2.6}, "Se 4p": {"electrons_per_atom": 4.6, "centre_eV": -1.77, "lower_mark_eV": -4.3, "upper_mark_eV": -0.5}}, "shares_within_0.3_eV_of_the_valence_band_top_percent": {"Se 4p": 92, "La 5d": 3, "La 4f": 2, "Ge 4p": 1, "the rest": 3}, "shares_within_0.3_eV_of_the_conduction_band_bottom_percent": {"Se 4p": 34, "La 5d": 27, "Ge 4s": 27, "La 4f": 4, "Ge 4p": 1, "the rest": 7}, "shares_of_the_highest_filled_state_percent": {"Se 4p": 92, "La 5d": 4, "La 4f": 1, "the rest": 2}, "shares_of_the_lowest_empty_state_percent": {"Se 4p": 37, "Ge 4s": 28, "La 5d": 23, "La 4f": 4, "Ge 4p": 1, "the rest": 8}}, "structure": {"cell": {"a": 6.879, "b": 7.067, "c": 9.292, "beta": 108.65}, "sites": [["Rb", "2a", 0.2411, 0, 0.4371], ["La", "2a", 0.2663, 0.9863, 0.9466], ["Ge", "2a", 0.2898, 0.5163, 0.1821], ["Se", "2a", 0.0846, 0.5625, 0.9271], ["Se", "2a", 0.095, 0.5151, 0.3456], ["Se", "2a", 0.4655, 0.2618, 0.772], ["Se", "2a", 0.4953, 0.2433, 0.2154]], "relaxed_in": "r²SCAN+rVV10", "starting_structure": "a calculated one from the Open Quantum Materials Database"}, "ground_state": {"method": "r²SCAN+rVV10", "program": "our DFT code", "energy_above_hull_meV_per_atom": 0, "magnetic_order": "none"}, "notes_on_the_results": {"notes": ["Part of La 5d lies far down, among the s bands, which pull its lower mark down to −11.2 eV, and can pull its centre too, which comes out at −2.83 eV, so neither is given as a value.", "Part of Ge 4p lies far down, among the s bands, which pull its lower mark down to −12.2 eV, and can pull its centre too, which comes out at −5.47 eV, so neither is given as a value.", "The highest energy at which Rb 4p holds most of the states is −10.37 eV, and the next band begins 2.90 eV above that."]}, "run_times": {"this_property": ["Our DFT code, r²SCAN+rVV10 single point with density of states (14 atoms, 48 k-points, 504-point k-mesh for the density of states): 2.3 min on 16 vCPUs (Intel Xeon)."]}}